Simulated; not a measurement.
{"formula": "GdNbO4", "space_group": "C2/c", "property": "relaxed structure and formation energy", "method": {"name": "r²SCAN", "program": "dft", "known_error": "On oxides and halides in our tests, it missed measured formation enthalpies by 0.07 eV per atom and volumes by 1% on average. Its competing phases and elements may have used one too. Put on one zero, their energies agreed within 0.13 meV per atom in nine of ten, but about one magnetic run in fifty ended in another state."}, "notes": ["A learned potential took the relaxation's first steps, and DFT finished it. No distortion of lower symmetry was looked for, except any that an order of spins or orbitals brings, so the crystal may be unstable against one.", "The hull is built from a list of measured and predicted phases of these elements, in the same method. Most of those were relaxed by a learned potential and then loosely by DFT, which in a few left the potential's cell as it was.", "In our tests the cohesive energies of 22 transition metals missed by 0.4 eV per atom on average, and a compound carries its elements' errors in proportion.", "A label such as O1 counts that element's sites, in the structure's order.", "The formation energy is relative to ferromagnetic hcp Gd, bcc Nb and O₂ molecules.", "In a wide-gap oxide of Ti, V, Nb, Ta, Mo or W, the gap in r²SCAN is typically 0 to 15% below the measured edge of absorption, by our tests.", "r²SCAN can choose the wrong magnetic order, or give one to a crystal that really has none."], "structure": {"cell": {"a": 7.151, "b": 11.119, "c": 5.127, "beta": 131.61}, "sites": [["Gd", "4e", 0, 0.1286, 0.25], ["Nb", "4e", 0, 0.6071, 0.25], ["O", "8f", 0.1571, 0.2909, 0.6612], ["O", "8f", 0.2444, 0.4674, 0.1969]], "relaxed_in": "r²SCAN", "before_relaxation": {"source": "a calculated one from the Materials Project", "space_group": "C2/c", "cell": {"a": 7.164, "b": 11.136, "c": 5.147, "beta": 131.49}, "sites": [["Gd", "4e", 0, 0.1289, 0.25], ["Nb", "4e", 0, 0.6064, 0.25], ["O", "8f", 0.1585, 0.2897, 0.6615], ["O", "8f", 0.2451, 0.4682, 0.2022]]}}, "values": {"formation_energy_eV_per_atom": -3.412, "energy_above_hull_meV_per_atom": 0, "cohesive_energy_eV_per_atom": 7.05, "band_gap_eV": 4.14, "gap_is_direct": false, "least_direct_gap_eV": 4.3, "density_g_per_cm3": 6.85, "volume_Å3_per_atom": 12.7, "magnetic_order": "antiferromagnetic", "kind_of_order_is_decided_in_this_method": true, "net_moment_μB_per_formula_unit": 0.0, "dimensions_of_bonding": 3, "is_polar": false, "nearest_neighbours_Å": {"Nb–O": 1.85, "Gd–O": 2.35}, "neighbours": {"Gd": "8 O at 2.35 to 2.44 Å", "Nb": "6 O (2 at 1.85, 2 at 1.92 and 2 at 2.48 Å) [2 more O at 3.08 Å]", "O1": "1 Nb at 1.85 Å and 2 Gd at 2.35 and 2.41 Å", "O2": "2 Nb at 1.92 and 2.48 Å and 2 Gd at 2.37 and 2.44 Å"}, "shortest_distances_of_other_pairs_Å": {"Nb–Nb": 3.5, "Gd–Nb": 3.58, "Gd–Gd": 3.8}, "lowest_mixture_of_other_formulas": [{"formula": "Gd3NbO7", "space_group": "C222_1", "share_of_atoms": 0.611, "formation_energy_eV_per_atom": -3.56, "structure_is_from": "the Materials Project"}, {"formula": "Nb2O5", "space_group": "C2/c", "share_of_atoms": 0.389, "formation_energy_eV_per_atom": -2.889, "structure_is_from": "the Materials Project"}], "energy_above_that_mixture_meV_per_atom": -113}, "measured": ["The measured optical gap is 4.93 eV, from a fit that allows for excitons, at an unstated temperature, by diffuse reflectance, on a powder, taken here to be of the form with space group C2/c (Garg et al., arXiv:2401.13477, 2024).", "The measured magnetic order is antiferromagnetic, at low temperature (quoted by Kelly et al., arXiv:2203.01658, 2022).", "The measured Néel temperature is 1.67 K (quoted by Kelly et al., arXiv:2203.01658, 2022).", "A real order can be non-collinear, or repeat over a longer distance than any of the few arrangements that are calculated.", "Measured: band gap 4.93 eV (monoclinic fergusonite, powder, UV-vis diffuse reflectance)."], "notes_on_the_results": {"notes": ["The lowest orders that were compared lie within 1 meV per magnetic atom of each other, so in this method the crystal would order only below about 10 K, if at all, unless other pairs of spins couple more strongly.", "Through its 8 O, Gd shares edges with 4 Gd and 4 Nb, and corners with 4 Nb. Through its 6 O, Nb shares edges with 4 Gd and 2 Nb, and corners with 4 Gd.", "Another structure of this formula, one built by analogy with a form of YNbO₄, in space group I4_1/a, lies 3 meV per atom above the crystal, which counts as a tie, and has nearly the same volume.", "The relaxed crystal is itself among the listed phases, one from the Materials Project, and the Materials Project or the COD lists a sample in its space group.", "The band gap is indirect, from Γ to a point near k = (0.1, 0, 0.39). The least direct gap lies at the zone-boundary point k = (0, 1, 0). Here k is in the reciprocal axes of the conventional cell."]}, "run_times": {"relaxation_and_ground_state": ["r²SCAN single point, 9 runs (spin-polarised): from 9 s (12 atoms, 60 k-points, light settings) to 50 s (12 atoms, 256 k-points) on 4 vCPUs, summing to 3.1 min.", "r²SCAN single point, 6 runs (24 atoms, spin-polarised, light settings): from 9 s to 10 s (both of those: 30 k-points) on 16 vCPUs (AMD EPYC), summing to 55 s.", "r²SCAN relaxation (12 atoms, 60 k-points, spin-polarised, 7 steps): 23 s on 4 vCPUs (Intel Xeon 6975P-C).", "r²SCAN single point with band energies, 3 runs (12 atoms, 256 k-points, spin-polarised): from 51 s (bands at 17 k-points) to 2.0 min (bands at 111 k-points) on 4 vCPUs (Intel Xeon), summing to 4.0 min.", "Together these used 45 vCPU-minutes."]}}